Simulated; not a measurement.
{"material": "amorphous SiO₂/largely crystalline HfO₂ with an oxide layer of 75% Ba and 25% Ca", "family": "dipole layers between amorphous silica and largely crystalline hafnia", "design": {"dopant": "Ca", "codopant": "Ba", "share": 75}, "added_cations_1e14_per_cm2": {"Ba": 5.44, "Ca": 1.81}, "method": "Learned potentials made this structure. NEP89 quenched the two films, and PET-MAD relaxed them, and then, with every mass set to 25 u, melted the middle of the stack at 5000 K, held it at 3200 K for 4.5 ps, cooled it to 1400 K in 9 ps and then to 100 K, and relaxed it. r²SCAN at 500 eV (PAW, Γ point, dipole correction) then relaxed it for up to 12 steps, towards 0.12 eV/Å. Atoms tagged 0 stayed where the potentials put them, and those tagged 2 moved as one body. The undoped stacks' and crystalline oxides' values were calculated beforehand in the DFT code, with the same PAW files. A threshold shift is the vacuum step of a blank, which is the same stack with a layer of HfO₂, less this stack's.", "check_against_measurements": "This method missed its check: for six elements, differences between mean shifts were 0.32 V off, where 0.25 was allowed and predicting no change gives 0.44. That supports a large change's direction, and not its size. The other quantities are unchecked. No measured shift was compared for Ba. No measured shift was compared for Ca.", "limits": "There is no silicon channel, gate metal or fixed charge, and the layer was put at the interface by hand. The potentials have no explicit long-range electrostatics. PET-MAD's energies favour large dipoles more than r²SCAN's do, so it probably exaggerates differences between layers. The slab's free faces can set its gap. The melt's height is fixed by an assumed volume for each oxide, which the added thickness mostly repeats.", "note": "This is one small glass. Its step scatters from glass to glass by 0.6 to 1.2 V, depending on the layer, so only the mean of many is a prediction. A state's shares are as the DFT code divides it among the atoms, and another division would give other shares.", "zero_of_the_shifts": "The blank only adds HfO₂ to HfO₂, which should shift nothing, yet its vacuum step lies 0.26 ± 0.05 V from that of the stack with no layer, for an unknown cause. So the zero of these shifts is unsure by about that much, and those from the blank were mostly more negative than the measured ones.", "threshold_shift_of_all_cells_V": {"mean": -1.33, "standard_error": 0.085, "cells": 128, "mean_from_the_stack_with_no_layer": -1.065}, "r2SCAN": {"vacuum_step_hafnia_less_silica_eV": 2.624, "slab_gap_eV": 1.698, "highest_filled_state_shares": {"O": 0.95, "Si": 0.0, "Hf": 0.04, "Ba": 0.0, "Ca": 0.0}, "lowest_empty_state_shares": {"O": 0.69, "Si": 0.19, "Hf": 0.0, "Ba": 0.12, "Ca": 0.0}, "threshold_shift_V": -4.53, "largest_force_left_eV_per_angstrom": 0.548, "dopants": {"Ba": {"effective_coordination_number": 5.42, "oxygen_bond_angstrom": 2.677, "share_of_its_oxygens_on_Si": 0.63, "share_of_its_oxygens_on_Hf": 0.5}, "Ca": {"effective_coordination_number": 5.56, "oxygen_bond_angstrom": 2.367, "share_of_its_oxygens_on_Si": 0.1, "share_of_its_oxygens_on_Hf": 1.0}}, "Si_O_Si_bridges": 43, "oxygens_on_one_Si": 11, "O_O_bonds": 0}, "structure_from_the_learned_potentials": {"cell_angstrom": [10.5, 10.5, 30.0], "elements": "O O O O O Si O Si O O O O Si O Si O Si O Si O O O O Si O Si Si Si O Si O O O Si O Si Si O Si Si O O Si O O Si O Si O O O O O O O Si Si O O O O Si O O O O O O Si O O Si O Hf O O O O Hf Hf O O Hf O O Hf O O Hf O Hf O O O O O Hf O Hf O O O O O O O Hf O O O Hf Hf Hf O O Hf O Hf Hf O O O Hf Hf Hf O O O O O O Hf Hf Hf O O Hf O O O O O O Hf Ba O O Ba O Ba O Ba O O Ca Ba Ba O O Ca", "tags": "0001011101010110011000000001011011100000001011011100110001011111101111011222212112112211212122221211222212212112211212122211112221121112111112121111111111111111", "positions_angstrom": [[1.98, 3.914, 8.186], [7.871, 2.614, 8.304], [5.545, 5.747, 6.808], [5.508, 8.088, 10.575], [4.013, 0.08, 6.228], [1.754, 3.954, 13.561], [4.844, 4.684, 10.937], [10.416, 5.321, 11.484], [9.98, 6.447, 5.426], [4.617, 9.25, 12.672], [4.756, 4.007, 8.575], [7.109, 10.112, 9.746], [0.583, 4.335, 8.915], [6.53, 0.508, 12.059], [4.149, 8.356, 11.475], [0.914, 9.46, 9.165], [7.845, 2.907, 6.689], [0.567, 4.884, 12.91], [2.198, 10.286, 9.812], [8.814, 4.104, 6.168], [8.344, 1.584, 5.853], [6.611, 7.559, 8.485], [1.002, 4.284, 5.772], [5.262, 9.753, 6.844], [1.362, 9.98, 6.652], [8.335, 0.04, 6.376], [10.143, 5.045, 6.266], [8.749, 9.958, 17.917], [5.351, 8.254, 6.22], [4.114, 0.406, 14.969], [9.671, 0.737, 18.275], [2.798, 0.661, 8.479], [5.695, 0.35, 14.438], [6.93, 1.028, 10.619], [1.856, 4.362, 15.095], [9.176, 7.733, 6.064], [5.084, 4.227, 7.006], [10.095, 8.07, 7.361], [2.203, 3.553, 6.598], [0.196, 9.522, 7.717], [6.27, 3.27, 6.438], [4.989, 9.603, 8.431], [1.796, 0.898, 12.827], [9.394, 0.018, 7.631], [8.306, 1.846, 10.66], [4.34, 5.355, 12.391], [2.123, 1.965, 6.293], [5.684, 3.675, 9.932], [7.191, 10.191, 18.371], [3.14, 4.404, 12.818], [6.756, 10.362, 6.715], [8.835, 9.25, 5.447], [7.186, 4.24, 9.935], [3.653, 6.824, 11.792], [10.26, 2.956, 9.088], [2.582, 0.539, 6.88], [6.294, 7.138, 6.938], [3.107, 8.982, 10.372], [7.734, 7.048, 6.257], [5.492, 5.612, 13.414], [9.305, 4.258, 10.961], [6.078, 9.923, 13.158], [3.175, 0.626, 13.623], [9.856, 6.772, 11.66], [1.943, 0.637, 11.16], [10.331, 5.324, 7.869], [5.703, 2.059, 10.165], [1.073, 5.18, 10.228], [8.638, 3.188, 9.764], [4.047, 9.384, 15.57], [3.7, 4.014, 6.19], [6.139, 8.905, 9.322], [5.227, 2.314, 20.865], [1.744, 7.373, 23.046], [5.242, 0.69, 24.574], [10.494, 1.003, 22.748], [5.241, 3.497, 24.512], [3.754, 2.418, 18.772], [8.745, 2.123, 23.041], [0.152, 0.021, 15.458], [0.132, 3.022, 19.01], [1.742, 0.69, 24.569], [3.515, 3.634, 20.37], [8.907, 5.846, 16.973], [5.245, 8.75, 24.52], [5.245, 7.374, 23.051], [5.518, 10.271, 20.496], [1.081, 10.111, 19.911], [3.495, 10.039, 24.145], [1.611, 7.648, 20.93], [10.496, 10.041, 24.144], [5.167, 4.854, 20.637], [3.493, 1.004, 22.754], [8.744, 5.938, 24.571], [5.239, 5.936, 24.574], [6.998, 8.782, 22.569], [5.352, 1.098, 19.052], [10.494, 6.256, 22.752], [10.322, 1.19, 20.172], [4.716, 7.075, 17.109], [1.742, 5.937, 24.567], [3.493, 6.257, 22.751], [1.74, 3.497, 24.507], [6.993, 6.258, 22.759], [5.539, 7.563, 20.924], [3.487, 3.527, 22.557], [10.491, 4.786, 24.136], [6.796, 2.472, 18.726], [10.493, 8.777, 22.566], [8.554, 4.878, 20.288], [10.441, 4.205, 20.561], [3.49, 4.787, 24.138], [5.242, 2.122, 23.045], [8.872, 2.432, 20.956], [10.484, 6.18, 19.426], [6.995, 10.04, 24.15], [8.957, 10.12, 20.654], [1.742, 2.122, 23.038], [7.046, 8.992, 20.419], [1.747, 8.748, 24.515], [8.742, 3.498, 24.51], [10.489, 3.528, 22.553], [2.012, 6.407, 19.306], [5.207, 6.482, 19.216], [10.335, 8.564, 20.408], [8.876, 9.839, 16.257], [6.992, 3.531, 22.559], [6.994, 1.008, 22.76], [8.745, 8.749, 24.523], [1.861, 4.853, 20.684], [0.646, 10.478, 13.491], [6.992, 4.788, 24.143], [6.85, 3.736, 20.309], [3.261, 8.547, 17.267], [8.611, 7.53, 20.906], [8.748, 0.691, 24.571], [8.462, 6.378, 18.818], [1.6, 2.2, 20.946], [9.369, 8.531, 18.491], [6.871, 7.688, 18.789], [3.522, 5.116, 18.78], [3.502, 8.78, 22.564], [3.513, 7.785, 19.23], [8.745, 7.376, 23.051], [6.573, 8.327, 16.02], [1.547, 9.699, 16.51], [6.723, 5.15, 18.655], [4.173, 4.29, 16.378], [3.865, 1.623, 15.972], [0.31, 6.499, 15.536], [1.439, 2.464, 13.014], [3.198, 6.282, 9.194], [7.077, 8.727, 13.421], [3.875, 10.256, 18.276], [3.266, 9.576, 20.536], [8.889, 3.071, 17.178], [7.453, 6.556, 11.92], [0.363, 1.79, 15.988], [1.819, 7.063, 17.38], [2.178, 1.282, 17.568]]}, "structure_after_r2SCAN": {"cell_angstrom": [10.5, 10.5, 30.0], "elements": "O O O O O Si O Si O O O O Si O Si O Si O Si O O O O Si O Si Si Si O Si O O O Si O Si Si O Si Si O O Si O O Si O Si O O O O O O O Si Si O O O O Si O O O O O O Si O O Si O Hf O O O O Hf Hf O O Hf O O Hf O O Hf O Hf O O O O O Hf O Hf O O O O O O O Hf O O O Hf Hf Hf O O Hf O Hf Hf O O O Hf Hf Hf O O O O O O Hf Hf Hf O O Hf O O O O O O Hf Ba O O Ba O Ba O Ba O O Ca Ba Ba O O Ca", "tags": "0001011101010110011000000001011011100000001011011100110001011111101111011222212112112211212122221211222212212112211212122211112221121112111112121111111111111111", "positions_angstrom": [[1.98, 3.914, 8.186], [7.871, 2.614, 8.304], [5.545, 5.747, 6.808], [5.4, 7.967, 10.521], [4.013, 0.08, 6.228], [1.591, 3.788, 13.48], [4.668, 4.587, 10.958], [10.391, 5.337, 11.441], [9.98, 6.447, 5.426], [4.398, 9.522, 12.352], [4.756, 4.007, 8.575], [7.016, 10.071, 9.887], [0.583, 4.335, 8.915], [6.566, 0.624, 12.228], [4.047, 8.314, 11.41], [0.914, 9.46, 9.165], [7.845, 2.907, 6.689], [0.46, 4.808, 12.851], [2.24, 10.223, 9.782], [8.814, 4.104, 6.168], [8.344, 1.584, 5.853], [6.611, 7.559, 8.485], [1.002, 4.284, 5.772], [5.262, 9.753, 6.844], [1.362, 9.98, 6.652], [8.335, 0.04, 6.376], [10.143, 5.045, 6.266], [8.085, 9.248, 17.219], [5.351, 8.254, 6.22], [3.889, 0.096, 15.036], [8.975, 0.027, 17.73], [2.798, 0.661, 8.479], [5.453, 0.064, 14.458], [6.894, 1.017, 10.721], [1.494, 3.802, 15.035], [9.176, 7.733, 6.064], [5.084, 4.227, 7.006], [10.095, 8.07, 7.361], [2.203, 3.553, 6.598], [0.196, 9.522, 7.717], [6.27, 3.27, 6.438], [4.989, 9.603, 8.431], [1.749, 0.841, 12.72], [9.394, 0.018, 7.631], [8.274, 1.832, 10.651], [4.231, 5.324, 12.431], [2.123, 1.965, 6.293], [5.596, 3.623, 9.984], [6.529, 9.562, 17.375], [3.04, 4.444, 13.001], [6.756, 10.362, 6.715], [8.835, 9.25, 5.447], [7.094, 4.181, 9.961], [3.58, 6.8, 11.825], [10.26, 2.956, 9.088], [2.582, 0.539, 6.88], [6.294, 7.138, 6.938], [3.046, 8.81, 10.203], [7.734, 7.048, 6.257], [5.48, 5.6, 13.328], [9.259, 4.309, 10.864], [5.881, 9.892, 13.069], [2.946, 0.724, 13.816], [9.84, 6.786, 11.569], [2.213, 0.58, 11.107], [10.331, 5.324, 7.869], [5.651, 2.01, 10.2], [1.08, 5.171, 10.218], [8.618, 3.172, 9.767], [3.558, 9.062, 15.343], [3.7, 4.014, 6.19], [6.089, 8.868, 9.365], [4.006, 1.932, 20.426], [0.552, 6.964, 22.631], [4.049, 0.281, 24.159], [9.301, 0.594, 22.333], [4.048, 3.088, 24.097], [2.432, 2.165, 18.35], [7.552, 1.714, 22.626], [-0.507, -0.432, 14.75], [-1.112, 2.432, 18.454], [0.549, 0.281, 24.154], [2.422, 3.341, 20.012], [7.486, 5.354, 16.502], [4.053, 8.341, 24.105], [4.053, 6.965, 22.636], [4.52, 9.883, 19.663], [-0.009, 9.756, 19.78], [2.302, 9.629, 23.731], [0.371, 7.129, 20.462], [9.303, 9.631, 23.729], [4.074, 4.497, 20.311], [2.301, 0.595, 22.339], [7.552, 5.528, 24.156], [4.047, 5.527, 24.159], [5.806, 8.373, 22.154], [4.003, 0.87, 18.403], [9.301, 5.847, 22.337], [9.119, 0.737, 19.733], [3.742, 6.653, 16.769], [0.55, 5.527, 24.152], [2.301, 5.848, 22.336], [0.548, 3.088, 24.092], [5.801, 5.849, 22.344], [4.348, 7.264, 20.549], [2.295, 3.117, 22.142], [9.299, 4.377, 23.721], [5.642, 2.073, 18.322], [9.301, 8.368, 22.151], [7.494, 4.412, 19.932], [9.404, 3.66, 20.048], [2.298, 4.378, 23.723], [4.05, 1.713, 22.63], [7.658, 1.962, 20.511], [9.472, 5.304, 18.521], [5.803, 9.631, 23.735], [7.752, 9.698, 20.152], [0.55, 1.713, 22.623], [5.938, 8.606, 20.014], [0.555, 8.339, 24.1], [7.55, 3.089, 24.095], [9.296, 3.119, 22.138], [0.896, 6.026, 18.838], [4.114, 6.142, 18.914], [9.214, 8.218, 20.052], [8.455, 8.985, 15.608], [5.8, 3.122, 22.144], [5.802, 0.598, 22.345], [7.553, 8.34, 24.108], [0.729, 4.478, 20.257], [0.523, 10.368, 12.982], [5.8, 4.378, 23.728], [5.751, 3.289, 19.951], [2.339, 8.214, 16.866], [7.562, 7.064, 20.464], [7.556, 0.282, 24.156], [7.38, 5.839, 18.452], [0.267, 1.892, 20.504], [8.547, 7.874, 18.051], [5.847, 7.248, 18.471], [2.456, 4.807, 18.422], [2.31, 8.371, 22.149], [2.421, 7.433, 18.82], [7.553, 6.967, 22.636], [5.857, 7.517, 15.694], [0.893, 9.481, 15.862], [5.575, 4.71, 18.346], [3.704, 3.902, 16.366], [3.979, 1.125, 16.254], [-0.668, 5.441, 15.717], [1.403, 2.425, 12.64], [3.233, 6.214, 9.225], [6.719, 8.562, 13.047], [2.491, 9.957, 17.928], [2.236, 9.211, 20.136], [7.584, 2.154, 16.661], [7.418, 6.507, 11.85], [-0.678, 1.328, 15.386], [0.803, 6.871, 16.947], [0.733, 0.914, 17.347]]}, "run_times": ["melt and quench of 2 cells with the learned potential PET-MAD, 64 runs (160 atoms): 2,040 to 4,809 s each on 4 vCPUs (AMD EPYC, Intel Xeon).", "r²SCAN relaxation, 128 runs (160 atoms): 93 to 1,182 s each on 16 vCPUs (AMD EPYC, Intel Xeon).", "HSE06 single point, 4 runs (160 atoms): 399 to 710 s each on 16 vCPUs (AMD EPYC, Intel Xeon)."]}